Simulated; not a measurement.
{"formula": "CoTa2O6", "space_group": "P4_2/mnm", "property": "the electronic and static permittivities, Born charges and optical vibrations at Γ", "method": {"name": "the dielectric response, starting from the crystal as relaxed in PBE+D3", "program": "our DFT code", "run_in": "PBE+D3", "as_run": ["Our DFT code calculated the response to a field and the vibrations at Γ by perturbation theory in PBE+D3, for the relaxed crystal, in its magnetic order and averaged over that order's domains."], "by_quantity": ["birefringence: PBE+D3, of the electrons alone, at long wavelengths; in size", "refractive index: PBE+D3, of the electrons alone, at long wavelengths"], "in_general": "Perturbation theory gives the electronic permittivity and, except in most magnets, the Born charges. Where it can't take the ground state's functional, another stands in. Harmonic vibrations give the ions' part. Against measurements, r²SCAN's electronic permittivity was typically 5% off (HSE06's 2%), at worst 31% high or 66% low, and the top frequency 3%. Across 120 crystals, r²SCAN's static permittivity was typically 4% off below 20, and 21% above. Our DFT code gives the electrons' response and force constants. A repeat uses VASP. Our own scripts take slopes where runs give only forces or Berry phases, impose symmetry and sum rules, find the modes, and apply Gonze and Lee's formulas.", "caveats": ["In our tests r²SCAN's ε∞ was 7% above measurement in GaAs, but 29% in Cu₂O, whose band edge has d states."]}, "notes": ["Our DFT code calculated the response to a field and the vibrations at Γ by perturbation theory in PBE+D3, for the relaxed crystal, in its magnetic order and averaged over that order's domains."], "caution": "Some of these results are doubtful; see the notes after them.", "values": {"electronic_permittivity": 6.72, "static_permittivity": 36.6, "refractive_index": 2.592, "birefringence": 0.08, "lowest_optical_vibration_at_Γ_in_cm⁻¹": 36, "highest_vibration_at_Γ_without_the_longitudinal_shift_in_cm⁻¹": 852, "highest_vibration_at_Γ_with_the_longitudinal_shift_in_cm⁻¹": 852}, "structure": {"cell": {"a": 4.781, "c": 9.151}, "sites": [["Co", "2a", 0, 0, 0], ["Ta", "4e", 0, 0, 0.3306], ["O", "4f", 0.3105, 0.3105, 0], ["O", "8j", 0.2944, 0.2944, 0.3236]], "relaxed_in": "PBE+D3", "starting_structure": "a measured one from the Crystallography Open Database"}, "notes_on_the_results": {"notes": ["Electronic permittivity ε∞, with the ions held: 6.58 in the plane of a and b and 6.99 along c, with a mean of 6.72. Well below the gap and above the vibrations, the mean gives a refractive index of 2.592, and the birefringence is 0.080, with the higher index for a field along c. In PBE+D3, whose gaps are usually too narrow, the least direct gap is only 0.61 eV, so the index and the figures that follow from it may be too large. In our tests r²SCAN's ε∞ was 7% above measurement in GaAs, but 29% in Cu₂O, whose band edge has d states.", "Born charges in e, as means over directions: Co +2.31 (principal values +1.84, +1.96 and +3.12), Ta +7.61 (principal values +6.41, +8.20 and +8.22), O1 −2.82 (principal values −4.00, −3.25 and −1.22), O2 −2.97 (principal values −5.36, −2.26 and −1.28).", "Static permittivity, with the ions free and the cell held: 36.4 in the plane of a and b and 37.2 along c, with a mean of 36.6. Of the 29.9 that the ions add to the mean, 13.9 comes from the vibration at 206 cm⁻¹ (kinetic energy 60% O and 35% Ta) and 9.74 from that at 259 cm⁻¹ (81% O and 15% Ta). The lowest vibration that adds 0.1 or more is at 120 cm⁻¹ (65% Co and 31% Ta), and adds 0.63. The polar vibrations' mean frequency, weighted by what each adds and taken over inverse squares, is 228 cm⁻¹.", "Optical vibrations at Γ, without the longitudinal shift, run from 36 to 852 cm⁻¹, and number 51. The lowest one's kinetic energy is 99% Ta, and the highest one's 99% O. With the field that a long polar wave brings, the polar vibrations reach 837 cm⁻¹ at most, so the highest frequency is still the 852 of one that isn't polar."], "on_the_method": {"caveats": ["In PBE+D3, whose gaps are usually too narrow, the least direct gap is only 0.61 eV, so the index and the figures that follow from it may be too large.", "D3's coefficients change steeply with this crystal's size, which may have given it a false cell, energy, modulus or magnetic order."]}}, "run_times": {"this_calculation": ["Our DFT code, PBE+D3 DFPT Γ-point phonons, permittivity and Born charges with their ground state (36 atoms, 90 k-points, 360-point k-mesh for the field's response in a reduced basis, spin-polarised): 1.9 h on 32 vCPUs (Intel Xeon)."]}}